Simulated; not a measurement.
{"formula": "Y2Co3NiGe4", "space_group": "P-4m2", "property": "Bader charges", "method": {"name": "r²SCAN, with Bader's analysis of the density", "program": "our DFT code", "known_error": "In our tests on over 100 crystals, our DFT code's and VASP's mean charges of an element differed by 0.01 e in the median, and by about 0.3 e at most, in perchlorates, where our DFT code's match a calculation with all the electrons."}, "notes": ["Sites are numbered by element in the order of the structure's list, and are given only where an element's atoms differ by 0.05 e or more.", "A Bader charge is not an oxidation state: in a salt it's usually smaller, and in an alloy it also counts how the atoms share the space.", "Our own script averages the atoms' charges, and gives any maximum of the density on a bond between two like atoms of a non-metal or metalloid to those atoms.", "Electrons between the atoms, as in an electride, count as an atom's unless the density has a maximum there.", "The remaining notes are on the crystal's structure and ground state.", "r²SCAN puts the magnetic metals Cr, Fe and Co too low in energy beside many of their compounds, so one that has been made can seem unstable, most of all where that element is among its competing phases.", "r²SCAN can give a metal moments that are too large, or that the real one lacks, and can choose the wrong order."], "structure": {"cell": {"a": 4.067, "c": 9.474}, "sites": [["Y", "2g", 0, 0.5, 0.2496], ["Co", "1a", 0, 0, 0], ["Co", "2g", 0, 0.5, 0.6245], ["Ni", "1b", 0.5, 0.5, 0], ["Ge", "1c", 0.5, 0.5, 0.5], ["Ge", "1d", 0, 0, 0.5], ["Ge", "2g", 0, 0.5, 0.8685]], "relaxed_in": "r²SCAN", "starting_structure": "a calculated one from the Alexandria database"}, "values": {"mean_charges_e": {"Y": 1.75, "Co": -0.49, "Ni": -0.4, "Ge": -0.41}, "charges_of_unlike_sites_e": {"Co1": -0.25, "Co2": -0.61, "Ge1": -0.27, "Ge2": -0.27, "Ge3": -0.55}, "mean_basin_volumes_Å3": {"Y": 14.8, "Co": 14.4, "Ni": 14.3, "Ge": 17.4}}, "ground_state": {"method": "r²SCAN", "program": "our DFT code", "energy_above_hull_meV_per_atom": 59, "magnetic_order": "antiferromagnetic"}, "run_times": {"this_property": ["Our DFT code, r²SCAN single point with Bader charges (20 atoms, 288 k-points, spin-polarised): 1.7 min on 16 vCPUs (AMD EPYC)."]}}